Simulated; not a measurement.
{"formula": "Au8Ga2Sn", "space_group": "C2/m", "property": "optical response and colour of a metal", "method": {"name": "r²SCAN", "program": "dft", "known_error": "In our tests on 21 metals, its reflectance near 633 nm missed the measured one by 4 percentage points in the median, but by 19 to 28 in copper, TiN and AuAl₂, and in an earlier test by 38 in VN."}, "notes": ["The spectrum is that of independent particles, without local fields or spin–orbit coupling. The free electrons' damping isn't calculated, but taken as 0.1 eV. The transitions between bands are smeared by 0.1 eV, and their lifetimes, which would smooth peaks and dips, are left out.", "A reflectance is a flat surface's at normal incidence, and the colour is that of its mirror reflection in daylight. They and ε are means over polarisations. The film is free-standing and has that mean ε, and the sunlight is AM1.5G. The sphere is far smaller than the wavelength, and a value for a range is a mean over photon energy.", "r²SCAN puts the filled d bands of Au too high, so any transitions from them begin too low, in a true metal by some tenths of an eV.", "The lowest plasmon is taken as the first energy at which ε₁ rises through zero with an ε₂ under 2, or under 5 if that zero is sharp. The strongest peak of energy loss can lie far higher. Over 8 eV ε₁ often grazes zero, so the plasmon can be many eV wide, and another zero could have counted. Its energy hasn't been tested against measurement."], "caution": "The crystal's structure or ground state is in some doubt; see the notes after the results.", "structure": {"cell": {"a": 17.792, "b": 3.626, "c": 6.766, "beta": 77.03}, "sites": [["Au", "4i", 0.0665, 0, 0.3452], ["Au", "4i", 0.1692, 0, 0.9774], ["Au", "4i", 0.3096, 0, 0.6869], ["Au", "4i", 0.44, 0, 0.3188], ["Ga", "4i", 0.2967, 0, 0.3083], ["Sn", "2a", 0, 0, 0]], "relaxed_in": "r²SCAN", "starting_structure": "a calculated one from the Alexandria database"}, "values": {"unscreened_plasma_energy_of_free_electrons_eV": 6.1, "least_unscreened_plasma_energy_over_polarisations_eV": 5.75, "polarisation_of_plasmon_and_onset": "in the direction in which the crystal conducts best", "lowest_plasmon_eV": 10.72, "interband_onset_eV": null, "reflectance_percent": {"450 nm": 67, "550 nm": 75, "633 nm": 77, "650 nm": 77}, "permittivity_at_633_nm": {"ε1": -20, "ε2": 17}, "interband_ε2": {"0.5 eV": 104, "0.75 eV": 66, "1 eV": 46, "1.25 eV": 38, "1.5 eV": 30, "2 eV": 16, "3 eV": 7.5, "5 eV": 5.0}, "plasmonic_quality_−ε1/ε2_at_633_nm": 1.1, "colour_CIELAB": {"L*": 89, "a*": -1, "b*": 6, "C*": 6}, "sunlight_absorbed_by_an_opaque_piece_percent": 24, "daylight_through_a_10_nm_film_percent": 25, "width_of_hyperbolic_range_eV": 0.0, "absorption_of_a_small_sphere_in_water_um2_per_um3": {"400 to 700 nm": 18, "700 to 1350 nm": 2.7}, "mean_interband_ε2_from_800_to_2500_nm": 53}, "ground_state": {"method": "r²SCAN", "program": "dft", "energy_above_hull_meV_per_atom": 34, "magnetic_order": "none"}, "notes_on_the_results": {"notes": ["The free electrons' plasma energy is 6.10 eV (6.4 at 46° from c, 6.1 at 33° from a and 5.7 along b). The plasmon is given for light polarised in the direction in which the crystal conducts best. With the transitions between bands, the lowest plasmon lies at 10.72 eV, where that polarisation's ε₁ rises through zero and ε₂, with the free electrons' part, is 1.8.", "For light polarised in the direction in which the crystal conducts best, the ε₂ of the transitions between bands is already over 1 at 0.3 eV, the lowest energy that is looked at, so no onset is given. A clear window, in which it stays under 1 just above the plasmon, is looked for only where the plasmon lies under 5 eV.", "At 633 nm, depending on the polarisation, the reflectance runs from 74 to 79%, a contrast of 5 points.", "The absorption of a small sphere of it in water has no strong, clear peak between 0.5 and 5 eV, but rises to 97 μm² per μm³ by 5 eV. The sphere's plasmon needs ε₁ near −3.5 and a small ε₂.", "The remaining notes are on the crystal's structure and ground state.", "The crystal's relaxation moved far from the starting structure."]}, "run_times": {"this_property": ["r²SCAN single point with independent-particle optics (11 atoms, 336 k-points, 160 bands, k·p interpolation between the k-points): 59 s on 16 vCPUs (AMD EPYC)."]}}